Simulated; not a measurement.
{"formula": "CuGa3As2Se2", "space_group": "P-4m2", "property": "point defect", "of": {"defect": "Ga on Cu's site"}, "method": {"name": "r²SCAN supercell at one k-point, searched from several starting structures in PBEsol, corrected for its size, and set against HSE06's band edges", "program": "VASP 6.6.1, with our DFT code for the band edges and the permittivity, and pydefect 0.10.1 for the correction", "known_error": "This sort of defect wasn't checked systematically, but donors' levels deeper than 0.1 eV were 0.4 eV from measured ones on average, and anion vacancies' 0.6 eV; formation energies were 0.5 eV off for Schottky and Frenkel pairs, nearly all in halides, and a like calculation of neutral oxygen vacancies was 0.8 eV off."}, "notes": ["Charges from +2 to 0 were calculated, in a supercell of 64 atoms whose images lie 11.2 Å apart. There, at one mean-value k-point, away from Γ, VASP relaxed eight defect structures with PBEsol, and then, with r²SCAN, the best at each charge that the defect held. A relaxation stops, often at its first step in the second functional, once it is predicted to gain under 4 meV more in the first or 8 meV in the second, and that gain is counted. One that runs out of steps may have up to 50 meV left. The size correction (after Kumagai and Oba) uses a static permittivity of 11.5 to 12.3 by axis, from our DFT code's perturbation theory with r²SCAN. That functional gives this crystal a direct gap of only 0.30 eV, so the permittivity is a rough one, from a coarse k-mesh that avoids the points of high symmetry.", "The remaining notes are on the crystal's structure and ground state.", "r²SCAN puts Cu's and Ag's filled d levels too high, so such a compound's gap is typically 0.6 to 1.1 eV too narrow, and can close."], "caution": "Some of these results are doubtful; see the notes after them.", "values": {"host_band_gap_eV": 0.97, "stable_charges": [2, 1, 0], "further_charges_may_be_stable": true, "transition_levels": [{"charges": "+2/+1", "above_valence_band_eV": 0.94, "below_conduction_band_eV": 0.03, "kind": "shallow donor"}, {"charges": "+1/0", "above_valence_band_eV": 0.96, "below_conduction_band_eV": 0.01, "kind": "shallow donor"}], "formation_energy_with_fermi_level_at_valence_band_top_eV": {"+2": -0.23, "+1": 0.72, "0": 1.68}, "formation_energy_with_fermi_level_in_mid_gap_eV": 0.75, "growth_for_these_energies": {"favours_the_defect": "most", "chemical_potentials_from_elements_at_0_K_eV": {"Ga": -0.47, "Cu": 0.0}, "in_equilibrium_with": ["the phases into which the crystal would decompose, in its place", "solid GaAs from the Materials Project", "solid GaSe from the Materials Project"]}, "opposite_growth": {"chemical_potentials_from_elements_at_0_K_eV": {"Ga": -0.91, "Cu": 0.0}, "in_equilibrium_with": ["the phases into which the crystal would decompose, in its place", "elemental As", "elemental Cu", "solid CuGaSe₂ from the Materials Project"], "adds_to_formation_energy_eV": 0.43}}, "structure": {"cell": {"a": 3.976, "c": 11.282}, "sites": [["Cu", "1a", 0, 0, 0], ["Ga", "1d", 0, 0, 0.5], ["Ga", "2f", 0.5, 0.5, 0.2484], ["As", "2g", 0, 0.5, 0.3737], ["Se", "2g", 0, 0.5, 0.8801]], "relaxed_in": "r²SCAN", "starting_structure": "a calculated one, made by putting other elements into a structure from the Materials Project or the Crystallography Open Database and relaxing it with the learned potential PET-OMat"}, "ground_state": {"method": "r²SCAN", "program": "our DFT code", "energy_above_hull_meV_per_atom": 9, "magnetic_order": "none"}, "notes_on_the_results": {"notes": ["Aligned by the mean electrostatic potential, HSE06's valence-band top lies 0.48 eV below r²SCAN's, and its conduction-band bottom 0.21 eV above r²SCAN's, whose gap is 0.29 eV with the supercell's settings. Unless it is said below, a deep level stays put while those edges move, so its depth changes by that edge's shift.", "The level (+2/+1) is shallow: no deeper state of its electron was found by a search that began in PBEsol, and a hydrogen-like model with a calculated band mass of 0.083 free-electron masses binds it by roughly 0.031 eV. The level (+1/0) is shallow: no deeper state of its electron was found by a search that began in PBEsol, and a hydrogen-like model with a calculated band mass of 0.083 free-electron masses binds it by under 0.01 eV.", "At a charge of +2, it has 4 Se at 2.44 Å, where Cu had 4 Se at 2.40 Å.", "These energies put the crystal 9 meV per atom above its competing phases of other formulas, which is within the functional's error, so it is taken as level with them, which narrows the chemical potentials' range or fixes them.", "No run was made at a negative charge, since the search stops where PBEsol shows no level of the defect's own for more electrons, so such a state isn't ruled out.", "With the Fermi level less than 0.11 eV above the valence-band top its energy is below zero, so it would form until it had pushed the Fermi level back.", "With so narrow a gap in r²SCAN the bands are far from parabolic, so the band mass is rough, and so is a shallow level's depth. Only the nearest neighbours are listed, so longer bonds may be left out."]}, "run_times": {"this_property": ["Our DFT code, r²SCAN single point (8 atoms, 50 k-points): 9 s on 4 vCPUs (AMD EPYC).", "Our DFT code, HSE06 single point with band energies, 2 runs (8 atoms, 147 k-points): 71 s (bands at 2 k-points) and 2.4 min (bands at 5 k-points) on 16 vCPUs (AMD EPYC).", "Our DFT code, HSE06 single point (8 atoms, 147 k-points): 47 s on 16 vCPUs (AMD EPYC).", "Our DFT code, r²SCAN single point with band energies (8 atoms, 150 k-points, bands at 4 k-points): 14 s on 4 vCPUs (AMD EPYC).", "Our DFT code, r²SCAN DFPT permittivity and Born charges with their ground state (8 atoms, 50 k-points): 4.5 min on 4 vCPUs (AMD EPYC).", "Our DFT code, r²SCAN DFPT Γ-point phonons with their ground state (8 atoms, 50 k-points): 24 min on 4 vCPUs (AMD EPYC).", "pydefect, finite-size charge corrections, 5 runs: 2 to 3 s each on 4 vCPUs (AMD EPYC), summing to 11 s.", "Its runs, timed or not, include those on the perfect crystal, and any on an element, but not those behind its hull of competing phases."]}}